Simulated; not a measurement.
{"formula": "Y2RhBi", "space_group": "P2_1/m", "property": "optical response and colour of a metal", "method": {"name": "r²SCAN+rVV10", "program": "dft", "known_error": "In our tests on 21 metals, its reflectance near 633 nm missed the measured one by 4 percentage points in the median, but by 19 to 28 in copper, TiN and AuAl₂, and in an earlier test by 38 in VN."}, "notes": ["The spectrum is that of independent particles, without local fields or spin–orbit coupling. The free electrons' damping isn't calculated, but taken as 0.1 eV. The transitions between bands are smeared by 0.1 eV, and their lifetimes, which would smooth peaks and dips, are left out.", "A reflectance is a flat surface's at normal incidence, and the colour is that of its mirror reflection in daylight. They and ε are means over polarisations. The film is free-standing and has that mean ε, and the sunlight is AM1.5G. The sphere is far smaller than the wavelength, and a value for a range is a mean over photon energy.", "The lowest plasmon is taken as the first energy at which ε₁ rises through zero with an ε₂ under 2, or under 5 if that zero is sharp. The strongest peak of energy loss can lie far higher. Over 8 eV ε₁ often grazes zero, so the plasmon can be many eV wide, and another zero could have counted. Its energy hasn't been tested against measurement."], "structure": {"cell": {"a": 6.194, "b": 4.287, "c": 8.158, "beta": 111.65}, "sites": [["Y", "2e", 0.163, 0.25, 0.3978], ["Y", "2e", 0.7551, 0.25, 0.9537], ["Rh", "2e", 0.1197, 0.25, 0.7917], ["Bi", "2e", 0.6074, 0.25, 0.2921]], "relaxed_in": "r²SCAN+rVV10", "starting_structure": "a calculated one from the Alexandria database"}, "values": {"unscreened_plasma_energy_of_free_electrons_eV": 1.98, "least_unscreened_plasma_energy_over_polarisations_eV": 1.15, "polarisation_of_plasmon_and_onset": "in the direction in which the crystal conducts best", "lowest_plasmon_eV": 13.54, "interband_onset_eV": null, "reflectance_percent": {"450 nm": 45, "550 nm": 46, "633 nm": 49, "650 nm": 49}, "permittivity_at_633_nm": {"ε1": 4.1, "ε2": 18}, "interband_ε2": {"0.5 eV": 23, "0.75 eV": 26, "1 eV": 28, "1.25 eV": 27, "1.5 eV": 24, "2 eV": 17, "3 eV": 13, "5 eV": 9.4}, "colour_CIELAB": {"L*": 74, "a*": 2, "b*": 1, "C*": 2}, "sunlight_absorbed_by_an_opaque_piece_percent": 50, "daylight_through_a_10_nm_film_percent": 28, "width_of_hyperbolic_range_eV": 0.0, "absorption_of_a_small_sphere_in_water_um2_per_um3": {"400 to 700 nm": 15, "700 to 1350 nm": 4.9}, "mean_interband_ε2_from_800_to_2500_nm": 26}, "ground_state": {"method": "r²SCAN+rVV10", "program": "dft", "energy_above_hull_meV_per_atom": 86, "magnetic_order": "none"}, "notes_on_the_results": {"notes": ["The free electrons' plasma energy is 1.98 eV (2.5 at 47° from c, 2.0 along b and 1.1 at 26° from a). The plasmon is given for light polarised in the direction in which the crystal conducts best. That polarisation's ε₁ first rises through zero at 0.32 eV, but with an ε₂ of 54 that is too damped to count as a plasmon. The lowest zero that is sharp, or has little loss, is the plasmon at 13.54 eV.", "Up to 8 eV, the mean ε₂ of the transitions between bands has a local peak of 29 at 1.1 eV. For light polarised in the direction in which the crystal conducts best, the ε₂ of the transitions between bands is already over 1 at 0.3 eV, the lowest energy that is looked at, so no onset is given. A clear window, in which it stays under 1 just above the plasmon, is looked for only where the plasmon lies under 5 eV.", "At 633 nm, by axis, ε is −0.24 + 17i at 49° from c, 6.2 + 16i at 27° from a and 6.2 + 21i along b. Depending on the polarisation, the reflectance runs from 45 to 51%, a contrast of 6 points.", "The absorption of a small sphere of it in water has no strong, clear peak between 0.5 and 5 eV, but rises to 55 μm² per μm³ by 5 eV. The sphere's plasmon needs ε₁ near −3.5 and a small ε₂.", "From 3.41 eV to 4.88 eV, ε₁ is negative for one polarisation and positive for another, and that is the widest of several such stretches. But to count as hyperbolic it has to be larger in size than ε₂ in both, and no such range is 0.05 eV wide. Within that stretch it comes nearest at 4.44 eV, where ε is −2.4 + 10i along b and 2.9 + 12i at 52° from c."]}, "run_times": {"this_property": ["r²SCAN+rVV10 single point with independent-particle optics (8 atoms, 300 k-points, 150-point k-mesh for the optics, 141 bands, k·p interpolation between the k-points): 33 s on 16 vCPUs (AMD EPYC)."]}}